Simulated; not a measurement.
{"formula": "NaCa4(BO3)3", "space_group": "Ama2", "property": "Bader charges", "method": {"name": "r²SCAN, with Bader's analysis of the density", "program": "our DFT code", "known_error": "In our tests on over 100 crystals, our DFT code's and VASP's mean charges of an element differed by 0.01 e in the median, and by about 0.3 e at most, in perchlorates, where our DFT code's match a calculation with all the electrons."}, "notes": ["A Bader charge is not an oxidation state: in a salt it's usually smaller, and in an alloy it also counts how the atoms share the space.", "Our own script averages the atoms' charges, and gives any maximum of the density on a bond between two like atoms of a non-metal or metalloid to those atoms.", "The remaining notes are on the crystal's structure and ground state.", "The gap in r²SCAN is typically 20 to 30% too narrow, by our tests."], "structure": {"cell": {"a": 10.655, "b": 11.205, "c": 6.469}, "sites": [["Na", "4b", 0.25, 0.0727, 0.0051], ["Ca", "4a", 0, 0, 0.4318], ["Ca", "4b", 0.25, 0.3497, 0.205], ["Ca", "8c", 0.0282, 0.2861, 0.5719], ["B", "4a", 0, 0, 0.8558], ["B", "4b", 0.25, 0.1217, 0.4189], ["B", "4b", 0.25, 0.3286, 0.7792], ["O", "4a", 0, 0, 0.0672], ["O", "4b", 0.25, 0.0458, 0.5828], ["O", "4b", 0.25, 0.3602, 0.5744], ["O", "8c", 0.0284, 0.3964, 0.2506], ["O", "8c", 0.1389, 0.161, 0.3255], ["O", "8c", 0.1386, 0.3107, 0.885]], "relaxed_in": "r²SCAN", "starting_structure": "a measured one from the Crystallography Open Database"}, "values": {"mean_charges_e": {"Na": 0.89, "Ca": 1.61, "B": 2.39, "O": -1.61}, "mean_basin_volumes_Å3": {"Na": 9.2, "Ca": 11.2, "B": 1.6, "O": 14.9}}, "ground_state": {"method": "r²SCAN", "program": "our DFT code", "energy_above_hull_meV_per_atom": 3, "magnetic_order": "none"}, "run_times": {"this_property": ["Our DFT code, r²SCAN single point with Bader charges (34 atoms, 108 k-points): 35 s on 16 vCPUs (AMD EPYC)."]}}